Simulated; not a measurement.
{"material": "GaN with Be on 12.5% of the cation sites and Sn on 12.5% of the cation sites, stress-free", "wanted": "its permittivity, stiffness and piezoelectric constants", "series": ["GaN with 6 Be on cation sites and 6 X on cation sites, in a cell of 48 formula units, stress-free: the element X changes", "GaN with n Be on cation sites and n Sn on cation sites, in a cell of 48 formula units, stress-free: the number n changes", "GaN with 6 X on cation sites and 6 Sn on cation sites, in a cell of 48 formula units, stress-free: the element X changes"], "method": "Plane-wave PAW DFT in our DFT code, at 0 K, in a neutral periodic cell of 48 formula units, Ga36Be6Sn6N48, with a smooth cutoff centred at 570 eV (510 in HSE06). Structures were searched with the learned potential PET-MAD, and relaxed on the forces of r²SCAN+rVV10. The cations are in one fixed quasi-random arrangement. The cell's a and c are relaxed, and it keeps its hexagonal shape. Values in r²SCAN, PBEsol, LDA and HSE06 are each relaxed again in that functional, on its own lattice. Gaps are between the last filled and the first empty level on four k-points that include Γ, after a search for lower electronic states. Optical permittivities and Born charges are by perturbation theory, on k-points that our DFT code refines. The ions' harmonic response, the stiffness and the Berry phases are by finite differences on a shifted 2×2×2 k-mesh, and in HSE06 on those four points.", "definitions": "Permittivities are relative and at fixed strain, stiffnesses are at fixed field, and piezoelectric constants are the proper ones. All are those of one domain, with no part from moving walls, hopping defects or a change of phase. Axis 3 is c, from a cation to the anion that it bonds along c, and the tensors are averaged about it. d33f = e33/C33 and e31f = e31 − e33·C13/C33 are a clamped film's, kt² = e33²/(e33² + ε₀·ε33·C33), and the sound speed is the longitudinal one at open circuit. The effective polar frequency is that at which one vibration with all the Born charges' strength would give the ions' part of the permittivity. The shifts are means along axis 3, for a field or a strain along it, and linearity is tested only there. Coordinations are Hoppe's effective ones.", "known_errors": ["Mean errors of r²SCAN+rVV10 against measurements at room temperature, with marks that were set beforehand: undoped wurtzites' stiffness, 5% on 15 values (mark 10%); undoped wurtzites' piezoelectric constants, 17% on 6 values (mark 20%); undoped wurtzites' static permittivity, 8% on 5 values (mark 15%); d33 in wurtzite alloys other than AlScN, 57% on 4 values (mark 30%), which misses; their gain in d33, 37% on 6 changes with doping (mark 50%); wurtzites' optical permittivity, 12% on 11 values (mark 10%) and 37% on 5 changes with doping (mark 50%), which misses.", "For GaN alone, the sizes were off by these amounts: static permittivity +0 to +1% (2 values); stiffness −2 to +5% (5 values); optical permittivity +1% (1 value).", "Most alloys' measured values are films' or resonators', and laboratories differ by up to about half, so that error may not all be the method's. Strained films, GaN's piezoelectric constants and hosts other than AlN, GaN and ZnO weren't checked against measurements.", "Against denser k-meshes, in three alloys, the semilocal permittivities, stiffnesses and e33 moved by 0.2% at most, and the shears' e by under 2%.", "In 8 polar cells VASP, along our DFT code's patterns of shifts, differed on average by 12.6% in the ions' part of ε33, 1.2% in e33 and 0.3% in C33.", "In 12 nitride alloys, the standard deviation between two or three quasi-random arrangements was 0 to 8% in e33, 1 to 12% in d33f and 0 to 5% in ε33."], "phases": {"wurtzite": {"static_permittivity_33": {"r²SCAN+rVV10": 11.73, "r²SCAN": 11.82, "PBEsol": 12.53, "LDA": 12.0, "HSE06": 11.35}, "static_permittivity_11": {"r²SCAN+rVV10": 10.48, "r²SCAN": 10.55, "PBEsol": 11.15, "LDA": 10.72, "HSE06": 10.14}, "optical_permittivity_33": {"r²SCAN+rVV10": 5.9, "r²SCAN": 5.88, "PBEsol": 6.53, "LDA": 6.3, "HSE06": 5.47}, "optical_permittivity_11": {"r²SCAN+rVV10": 5.67, "r²SCAN": 5.65, "PBEsol": 6.25, "LDA": 6.03, "HSE06": 5.28}, "e33_C_per_m2": {"r²SCAN+rVV10": 0.89, "r²SCAN": 0.81, "PBEsol": 0.86, "LDA": 0.94, "HSE06": 0.85}, "e31_C_per_m2": {"r²SCAN+rVV10": -0.45, "r²SCAN": -0.41, "PBEsol": -0.45, "LDA": -0.49, "HSE06": -0.42}, "e15_C_per_m2": {"r²SCAN+rVV10": -0.29, "r²SCAN": -0.25, "PBEsol": -0.29, "LDA": -0.32, "HSE06": -0.26}, "d33_pm_per_V": {"r²SCAN+rVV10": 3.3, "r²SCAN": 3.0, "PBEsol": 3.4, "LDA": 3.5, "HSE06": 3.2}, "d31_pm_per_V": {"r²SCAN+rVV10": -1.6, "r²SCAN": -1.5, "PBEsol": -1.7, "LDA": -1.8, "HSE06": -1.5}, "d15_pm_per_V": {"r²SCAN+rVV10": -3.2, "r²SCAN": -2.8, "PBEsol": -3.3, "LDA": -3.5, "HSE06": -2.8}, "d33f_pm_per_V": {"r²SCAN+rVV10": 2.45, "r²SCAN": 2.26, "PBEsol": 2.49, "LDA": 2.54, "HSE06": 2.36}, "e31f_C_per_m2": {"r²SCAN+rVV10": -0.69, "r²SCAN": -0.62, "PBEsol": -0.68, "LDA": -0.74, "HSE06": -0.65}, "thickness_coupling_kt2_percent": {"r²SCAN+rVV10": 2.1, "r²SCAN": 1.7, "PBEsol": 1.9, "LDA": 2.2, "HSE06": 2.0}, "C33_GPa": {"r²SCAN+rVV10": 364, "r²SCAN": 359, "PBEsol": 346, "LDA": 370, "HSE06": 362}, "C11_GPa": {"r²SCAN+rVV10": 343, "r²SCAN": 339, "PBEsol": 324, "LDA": 344, "HSE06": 345}, "C12_GPa": {"r²SCAN+rVV10": 128, "r²SCAN": 123, "PBEsol": 120, "LDA": 129, "HSE06": 125}, "C13_GPa": {"r²SCAN+rVV10": 97, "r²SCAN": 94, "PBEsol": 92, "LDA": 99, "HSE06": 96}, "C44_GPa": {"r²SCAN+rVV10": 92, "r²SCAN": 92, "PBEsol": 86, "LDA": 90, "HSE06": 95}, "sound_speed_along_c_km_per_s": {"r²SCAN+rVV10": 7.84, "r²SCAN": 7.8, "PBEsol": 7.65, "LDA": 7.82, "HSE06": 7.82}, "gap_eV": {"r²SCAN+rVV10": 1.54, "r²SCAN": 1.54, "PBEsol": 1.12, "LDA": 1.25, "HSE06": 2.39}, "lattice_constants_A": {"r²SCAN+rVV10": [3.178, 5.159], "r²SCAN": [3.185, 5.171], "PBEsol": [3.182, 5.169], "LDA": [3.153, 5.125], "HSE06": [3.184, 5.159]}, "what_explains_them_in_r²SCAN+rVV10": {"c_over_a": 1.624, "mean_u": 0.3776, "least_and_most_buckling_of_a_column_A": [0.56, 0.78], "volume_per_cation_site_A3": 22.56, "density_g_per_cm3": 6.055, "by_element": {"Ga": {"coordination": 4.0, "bond_A": 1.946, "bader_charge_e": 1.65, "born_charge_11_33_e": [2.64, 2.78], "shift_against_N_pm_per_MV_per_cm": 0.24, "shift_against_N_pm_per_percent_of_strain": 0.81}, "Sn": {"coordination": 4.0, "bond_A": 2.041, "bader_charge_e": 2.04, "born_charge_11_33_e": [3.26, 3.56], "shift_against_N_pm_per_MV_per_cm": 0.34, "shift_against_N_pm_per_percent_of_strain": 1.58}, "Be": {"coordination": 4.0, "bond_A": 1.823, "bader_charge_e": 1.73, "born_charge_11_33_e": [1.86, 1.95], "shift_against_N_pm_per_MV_per_cm": 0.26, "shift_against_N_pm_per_percent_of_strain": -0.2}, "N": {"coordination": 3.9, "bond_A": 1.938, "bader_charge_e": -1.71, "born_charge_11_33_e": [-2.62, -2.77]}}, "largest_shear_stress_that_the_held_shape_leaves_GPa": 0.3, "effective_polar_frequency_11_33_per_cm": [533, 512], "ions'_part_of_the_permittivity_33": {"linear": 5.83, "between fields of ±1 MV/cm": 5.83}, "with_the_ions_clamped": {"e33_C_per_m2": -0.79, "C33_GPa": 452}, "ions'_part_of_e33_C_per_m2": {"linear": 1.68, "between strains of ±0.5%": 1.68}}}}, "changes": {"from": "GaN, stress-free", "the wurtzite phase's static permittivity along c": {"r²SCAN+rVV10": 1.19, "r²SCAN": 1.19, "PBEsol": 1.34, "LDA": 1.3, "HSE06": 1.07, "methods_agree_on_the_sign": "yes"}, "the wurtzite phase's e33, in C/m²": {"r²SCAN+rVV10": 0.1, "r²SCAN": 0.08, "PBEsol": 0.11, "LDA": 0.13, "HSE06": 0.08, "methods_agree_on_the_sign": "yes"}, "the wurtzite phase's d33 with its plane clamped, in pm/V": {"r²SCAN+rVV10": 0.49, "r²SCAN": 0.44, "PBEsol": 0.53, "LDA": 0.56, "HSE06": 0.44, "methods_agree_on_the_sign": "yes"}, "the wurtzite phase's thickness coupling kt², in %": {"r²SCAN+rVV10": 0.5, "r²SCAN": 0.3, "PBEsol": 0.4, "LDA": 0.5, "HSE06": 0.4, "methods_agree_on_the_sign": "yes"}, "the wurtzite phase's C33, in GPa": {"r²SCAN+rVV10": -40, "r²SCAN": -40, "PBEsol": -36, "LDA": -39, "HSE06": -39, "methods_agree_on_the_sign": "yes"}}, "r²SCAN+rVV10_structure_of_the_wurtzite_phase": {"cell_A": [[9.534, 0.0, 0.0], [0.0, 11.008, 0.0], [0.0, 0.0, 10.319]], "fractional_positions": {"Ga": "0.9975 0.0017 0.9965; 0.1699 0.2410 0.9949; 0.0043 0.1619 0.2508; 0.1693 0.4093 0.2483; 0.0028 0.9983 0.5006; 0.1720 0.2382 0.5064; 0.0061 0.1657 0.7479; 0.1742 0.4107 0.7536; 0.0015 0.4967 0.9949; 0.0011 0.6710 0.2567; 0.1721 0.9275 0.2548; 0.0019 0.5000 0.5072; 0.1676 0.7616 0.5129; 0.0029 0.6670 0.7450; 0.1791 0.9277 0.7429; 0.3317 0.1595 0.2535; 0.4971 0.4067 0.2511; 0.4954 0.2388 0.5141; 0.3377 0.4983 0.9854; 0.5022 0.7660 0.9839; 0.4955 0.9303 0.2471; 0.4956 0.7657 0.5149; 0.4902 0.9276 0.7541; 0.8322 0.2417 0.9931; 0.6644 0.1573 0.2500; 0.6611 0.9982 0.4995; 0.8329 0.2434 0.5055; 0.6605 0.1651 0.7468; 0.8296 0.4146 0.7508; 0.6631 0.5002 0.9869; 0.8296 0.7564 0.9928; 0.8318 0.9239 0.2466; 0.6646 0.4967 0.5147; 0.8348 0.7542 0.5068; 0.6572 0.6655 0.7492; 0.8295 0.9199 0.7539", "Sn": "0.1700 0.7583 0.9832; 0.4952 0.2369 0.9846; 0.3314 0.6671 0.2488; 0.3365 0.4968 0.5181; 0.8355 0.4115 0.2499; 0.6668 0.6724 0.2531", "Be": "0.3366 0.0040 0.9943; 0.3350 0.0053 0.5056; 0.3324 0.1626 0.7449; 0.4993 0.4120 0.7535; 0.3392 0.6675 0.7528; 0.6625 0.9972 0.9973", "N": "0.0016 0.9991 0.1870; 0.1672 0.2472 0.1865; 0.9998 0.1663 0.4383; 0.1631 0.4116 0.4377; 0.9991 0.9983 0.6882; 0.1766 0.2456 0.6920; 0.9998 0.1670 0.9364; 0.1678 0.4134 0.9419; 0.0086 0.5051 0.1874; 0.1593 0.7572 0.1879; 0.0027 0.6677 0.4437; 0.1762 0.9229 0.4426; 0.0021 0.4970 0.6929; 0.1777 0.7478 0.6998; 0.9925 0.6632 0.9356; 0.1750 0.9339 0.9348; 0.3310 0.0019 0.1731; 0.4997 0.2451 0.1891; 0.3346 0.1572 0.4396; 0.5067 0.4104 0.4376; 0.3359 0.0140 0.6755; 0.4913 0.2554 0.7005; 0.3224 0.1505 0.9245; 0.5018 0.4163 0.9270; 0.3352 0.4922 0.1831; 0.4983 0.7605 0.1797; 0.3336 0.6725 0.4460; 0.4899 0.9232 0.4372; 0.3434 0.5049 0.7118; 0.4882 0.7503 0.6985; 0.3437 0.6650 0.9304; 0.4986 0.9325 0.9430; 0.6661 0.9980 0.1770; 0.8334 0.2392 0.1849; 0.6662 0.1664 0.4385; 0.8330 0.4167 0.4480; 0.6651 0.9987 0.6854; 0.8340 0.2481 0.6911; 0.6751 0.1497 0.9366; 0.8325 0.4137 0.9428; 0.6581 0.4970 0.1824; 0.8418 0.7536 0.1851; 0.6627 0.6669 0.4514; 0.8323 0.9163 0.4359; 0.6566 0.4943 0.6984; 0.8310 0.7490 0.6924; 0.6655 0.6685 0.9405; 0.8250 0.9218 0.9421"}}, "run_times": ["one phase's search with PET-MAD, and its r²SCAN+rVV10 relaxations in our DFT code, 2 runs (96 atoms): 140 to 155 s each on 8 vCPUs (Intel Xeon).", "r²SCAN+rVV10 relaxations and responses to fields and strains, for 1 phase, in our DFT code (96 atoms): 5,242 s on 16 vCPUs (Intel Xeon).", "the phases relaxed again in r²SCAN, in our DFT code, with steps from PET-MAD (96 atoms): 49 s on 8 vCPUs (Intel Xeon).", "r²SCAN relaxations and responses to fields and strains, for 1 phase, in our DFT code (96 atoms): 4,305 s on 16 vCPUs (Intel Xeon).", "the phases relaxed again in PBEsol, in our DFT code, with steps from PET-MAD (96 atoms): 37 s on 8 vCPUs (Intel Xeon).", "PBEsol relaxations and responses to fields and strains, for 1 phase, in our DFT code (96 atoms): 3,277 s on 16 vCPUs (Intel Xeon).", "the phases relaxed again in LDA, in our DFT code, with steps from PET-MAD (96 atoms): 58 s on 8 vCPUs (Intel Xeon).", "LDA relaxations and responses to fields and strains, for 1 phase, in our DFT code (96 atoms): 1,940 s on 16 vCPUs (AMD EPYC 9R45).", "HSE06 relaxations and responses to fields and strains, for 1 phase, in our DFT code (96 atoms): 10,993 s on 16 vCPUs (Intel Xeon)."]}